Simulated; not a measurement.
{"formula": "CaMg14TiO16", "space_group": "P4/mmm", "property": "effective masses", "method": {"name": "r²SCAN+U without spin–orbit coupling or phonons, as the bare bands' conductivity masses, averaged over each edge's carriers at 300 K", "program": "The DFT code and BoltzTraP2 26.3.1"}, "notes": ["A carrier's mass is the harmonic mean over directions.", "The distance to the next band is the least at one k-point, among the states within 0.1 eV of the edge.", "The masses are averaged over magnetic domains.", "The moments are held in their order, which a real crystal may have lost at 300 K. Another order, even of nearly the same energy, can halve or double a heavy mass.", "Values are capped at 50 mₑ. A heavier mass is only rough, and the interpolation's noise can make it far too light.", "The calculated cell is nearly 32 copies of a smaller one. That folds the bands, so the next band can be the same one, brought from another wavevector.", "These masses can depend strongly on the U, and with the same U two codes differed by a quarter in one of our tests. Real carriers in such a crystal may hop as small polarons, which are left out.", "The remaining notes are on the crystal's structure and ground state.", "In our tests on oxides, the gap in r²SCAN with a U missed measured ones by 0.5 eV on average, and was about as often too wide as too narrow.", "r²SCAN+U can choose the wrong magnetic order, or give one to a crystal that really has none."], "caution": "Some of these results are doubtful; see the notes after them.", "structure": {"cell": {"a": 8.531, "c": 4.286}, "sites": [["Ca", "1a", 0, 0, 0], ["Mg", "2f", 0, 0.5, 0], ["Mg", "4j", 0.2522, 0.2522, 0], ["Mg", "4m", 0.2557, 0, 0.5], ["Mg", "4o", 0.2478, 0.5, 0.5], ["Ti", "1c", 0.5, 0.5, 0], ["O", "1b", 0, 0, 0.5], ["O", "1d", 0.5, 0.5, 0.5], ["O", "2e", 0, 0.5, 0.5], ["O", "4k", 0.2504, 0.2504, 0.5], ["O", "4l", 0.2628, 0, 0], ["O", "4n", 0.2444, 0.5, 0]], "relaxed_in": "r²SCAN+U (U = 1.4 eV on Ti)", "starting_structure": "a calculated one from the Materials Project"}, "values": {"electron_mass_mₑ": 0.37, "electron_density_of_states_mass_mₑ": 0.37, "effective_density_of_conduction_states_at_300_K_per_cm3": 5.5e+18, "distance_to_the_next_conduction_band_of_its_spin_eV": 0.51, "hole_mass_mₑ": 48, "hole_masses_by_direction_mₑ": {"in the ab plane": "over 50", "along c": 19}, "hole_density_of_states_mass_mₑ": 17, "effective_density_of_valence_states_at_300_K_per_cm3": 1.7e+21, "distance_to_the_next_valence_band_of_its_spin_eV": 0.02}, "ground_state": {"method": "r²SCAN+U", "program": "dft", "energy_above_hull_meV_per_atom": 67, "magnetic_order": "antiferromagnetic"}, "notes_on_the_results": {"notes": ["Holes: 200 mₑ in the ab plane and 19.0 along c, with a harmonic mean of 48.0. Their density-of-states mass, with all bands and valleys, is 16.6 mₑ. At the edge's own wavevector, the next band of its spin lies 0.06 eV lower. Among the states within 0.1 eV of the edge, that vertical distance falls to about 0.02 eV.", "The remaining notes are on the crystal's structure and ground state.", "The lowest calculated mixture of competing phases rests on the fitted energy of Ti, with which that metal's compounds are usually off by 0.1 eV for each of its atoms, and seldom by over 0.3. Alloys and other metal-rich compounds of Ti are left out in r²SCAN+U, and one of them might lower the mixture."], "on_the_method": {"known_error": "We have no test on magnets or on bands as narrow as its holes', whose masses depend strongly on the functional and the U, and whose real carriers often hop as small polarons."}}, "run_times": {"this_property": ["r²SCAN+U single point with band energies, 5 runs (64 atoms, 72 k-points, spin-polarised): from 3.2 min (bands at 238 k-points) to 10 min (bands at 320 k-points) on 16 vCPUs, summing to 32 min.", "BoltzTraP2, band interpolation and Boltzmann transport (64 atoms, 6 bands, 379 irreducible k-points): 3 s on 4 vCPUs (AMD EPYC).", "Together these used 8.6 vCPU-hours."]}}